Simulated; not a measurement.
{"material": "amorphous Ti₀.₈Al₀.₂O₁.₉ on monolayer MoSe₂", "family": "amorphous insulators on monolayer channels", "design": {"channel": "MoSe2", "host": "Ti", "guest": "Al", "share": 0.2, "nitrogen": 0}, "what": "one cell of amorphous Ti₀.₈Al₀.₂O₁.₉", "formula": "Al8Ti32O76", "method": "Quenched from the melt with the learned potential PET-MAD, which also gave the vibrations, and relaxed with its cell in r²SCAN (our DFT code). The gap with vibrations is from one snapshot, so its difference from the gap at rest is noisy. A gap is at Γ. It passes over one filled level for every 20 anions, and up to as many empty ones that are spread over fewer than ten atoms. Our DFT code is version 0.2.0, and VASP is version 6.6.1, in our patched build r10. PET-MAD gives forces in two ways, as the gradient of its energy and by a quicker direct prediction, which needn't agree with it. This cell was quenched with the gradient, and the glasses in the method's own check against measurements with the direct forces. The optical permittivity is from r²SCAN in VASP.", "check_against_measurements": {"summary": "This method failed its check, against 20 barriers for holes by photoemission on MoS₂ and WS₂ of one or more layers. A change of insulator was 1.31 eV off (root mean square), where 0.5 was allowed and predicting no change gives 1.28. The values were 1.0 eV off, and the worst, one each of TiO₂ and ZnO, 2.5 eV. Three changes of channel on silica were 0.95 eV off, against 0.57. Six conduction edges by internal photoemission were from 0.4 eV too low to 1.4 eV too high. These figures are from before hydrogen was tethered to the anions in the melt. The channel's gap, which the barrier for electrons subtracts, is unchecked, as are the density, the permittivity and the bonds.", "properties": {}}, "caveats": ["By our own rule, a cell is partly crystallised if its cations' strongest Bragg peak is over half a perfect crystal's. Glassy ones have 0.15 to 0.4 of it, and some lie between.", "The hybrid's gaps of these glasses can miss those of real films by about 2 eV either way. Silica's is 9.9 eV against a measured 8.9 (Afanas'ev and Stesmans, 2000)."], "quench_ps": 14.7, "partly_crystallised": false, "density_g_cm3": 3.261, "optical_permittivity_zz": 4.29, "gap_ev": {"r2scan": 3.328, "hse06": 4.547, "dielectric_dependent_pbe0": 5.149, "dielectric_dependent_pbe0_with_vibrations": 4.907}, "cations": {"Al": {"anions_around": 4.5, "median_bond_angstrom": 1.806}, "Ti": {"anions_around": 5.406, "median_bond_angstrom": 1.925}}, "largest_force_left_ev_angstrom": 0.044, "structure_from_learned_potential": {"lattice_angstrom": [[11.51, 0.0, 0.0], [0.0, 11.51, 0.0], [0.0, 0.0, 11.51]], "sites_fractional": [["O", 0.9433, 0.5385, 0.473], ["Al", 0.6256, 0.1315, 0.6797], ["O", 0.3496, 0.6105, 0.2452], ["O", 0.4615, 0.2449, 0.2206], ["Ti", 0.0987, 0.0468, 0.5504], ["O", 0.1193, 0.6251, 0.1421], ["Ti", 0.8752, 0.7564, 0.3822], ["O", 0.6538, 0.8804, 0.1769], ["Ti", 0.5712, 0.9297, 0.8159], ["O", 0.4998, 0.4224, 0.8238], ["O", 0.9593, 0.7877, 0.5296], ["Ti", 0.1886, 0.6512, 0.277], ["O", 0.1038, 0.392, 0.0581], ["Ti", 0.7306, 0.0067, 0.2429], ["O", 0.4112, 0.0999, 0.4134], ["O", 0.9586, 0.969, 0.9193], ["Ti", 0.6868, 0.6693, 0.7466], ["Ti", 0.4897, 0.1025, 0.2774], ["O", 0.4246, 0.9777, 0.2052], ["Ti", 0.4249, 0.1122, 0.9003], ["O", 0.1669, 0.9039, 0.5896], ["O", 0.2261, 0.1483, 0.5535], ["O", 0.2827, 0.1652, 0.884], ["O", 0.3085, 0.7524, 0.7178], ["O", 0.1437, 0.3425, 0.7911], ["Ti", 0.5134, 0.989, 0.5113], ["O", 0.6677, 0.5765, 0.8801], ["O", 0.1773, 0.9905, 0.7909], ["Ti", 0.0963, 0.5202, 0.5171], ["O", 0.2898, 0.3965, 0.2282], ["O", 0.659, 0.5586, 0.1173], ["Ti", 0.8478, 0.3483, 0.01], ["O", 0.7014, 0.9809, 0.9085], ["O", 0.299, 0.5379, 0.7199], ["O", 0.4648, 0.475, 0.067], ["O", 0.803, 0.7888, 0.7563], ["O", 0.4952, 0.9817, 0.979], ["Ti", 0.9379, 0.8241, 0.6808], ["Ti", 0.585, 0.4673, 0.9518], ["O", 0.1179, 0.5837, 0.9019], ["O", 0.3072, 0.3804, 0.944], ["Ti", 0.5118, 0.8897, 0.1108], ["Ti", 0.8234, 0.9016, 0.9689], ["O", 0.3699, 0.3435, 0.4523], ["Al", 0.9678, 0.0319, 0.3294], ["Al", 0.1781, 0.267, 0.6531], ["Ti", 0.8943, 0.2189, 0.5795], ["O", 0.8619, 0.9103, 0.3253], ["O", 0.0551, 0.1631, 0.9382], ["O", 0.9049, 0.5161, 0.0569], ["O", 0.6924, 0.5035, 0.454], ["Al", 0.3358, 0.6401, 0.6066], ["O", 0.9054, 0.3633, 0.6546], ["O", 0.9703, 0.1171, 0.47], ["Ti", 0.0435, 0.0551, 0.8079], ["Al", 0.1531, 0.3341, 0.1941], ["O", 0.5166, 0.4547, 0.2926], ["O", 0.5786, 0.7837, 0.8272], ["O", 0.5774, 0.1451, 0.8259], ["O", 0.8379, 0.9877, 0.1007], ["Al", 0.3783, 0.2106, 0.5313], ["Ti", 0.2941, 0.9073, 0.7015], ["O", 0.7838, 0.5633, 0.6679], ["Ti", 0.6562, 0.1611, 0.9861], ["Ti", 0.8238, 0.4725, 0.5485], ["O", 0.9664, 0.9813, 0.6768], ["O", 0.0576, 0.7693, 0.7662], ["O", 0.0446, 0.7174, 0.3479], ["O", 0.9236, 0.2581, 0.1185], ["O", 0.5168, 0.1629, 0.5821], ["O", 0.8213, 0.7528, 0.0178], ["O", 0.7775, 0.3922, 0.2432], ["O", 0.9234, 0.3791, 0.8835], ["Ti", 0.9551, 0.1033, 0.0627], ["Ti", 0.3863, 0.327, 0.1114], ["O", 0.3826, 0.9426, 0.5753], ["O", 0.5851, 0.6548, 0.3044], ["O", 0.8433, 0.1297, 0.2896], ["O", 0.4107, 0.9811, 0.7894], ["O", 0.1835, 0.6608, 0.5626], ["Ti", 0.3485, 0.4033, 0.7894], ["O", 0.0407, 0.3202, 0.295], ["Ti", 0.8858, 0.2881, 0.2959], ["Al", 0.0064, 0.4112, 0.7612], ["O", 0.3346, 0.2891, 0.6756], ["Ti", 0.1328, 0.809, 0.4534], ["O", 0.2387, 0.2317, 0.104], ["Ti", 0.149, 0.6417, 0.7634], ["O", 0.6438, 0.1094, 0.1388], ["O", 0.4806, 0.2215, 0.0035], ["O", 0.4695, 0.7401, 0.0887], ["O", 0.8264, 0.6504, 0.262], ["Ti", 0.3681, 0.4711, 0.372], ["O", 0.1283, 0.3763, 0.5564], ["O", 0.4162, 0.5939, 0.4849], ["Ti", 0.8017, 0.6275, 0.1096], ["O", 0.7448, 0.736, 0.4623], ["O", 0.6814, 0.3428, 0.9906], ["O", 0.8088, 0.1793, 0.9638], ["O", 0.0327, 0.062, 0.1868], ["Ti", 0.4873, 0.6097, 0.1752], ["O", 0.6207, 0.0413, 0.3596], ["O", 0.0889, 0.9625, 0.4032], ["Al", 0.0614, 0.5364, 0.0353], ["O", 0.0468, 0.1738, 0.6761], ["O", 0.5375, 0.8413, 0.4545], ["Ti", 0.6677, 0.5013, 0.2997], ["O", 0.5795, 0.6701, 0.63], ["O", 0.7675, 0.1678, 0.6464], ["O", 0.0469, 0.5418, 0.69], ["Ti", 0.1818, 0.2742, 0.9548], ["O", 0.1937, 0.5256, 0.3819], ["O", 0.2489, 0.7818, 0.3582], ["Ti", 0.5874, 0.6965, 0.4689], ["O", 0.8418, 0.3119, 0.4567], ["O", 0.6094, 0.9764, 0.6573]]}, "structure_after_r2scan": {"lattice_angstrom": [[11.303, -0.023, 0.108], [-0.023, 11.626, 0.191], [0.108, 0.191, 11.49]], "sites_fractional": [["O", 0.9393, 0.546, 0.4822], ["Al", 0.6273, 0.1281, 0.6821], ["O", 0.347, 0.6116, 0.2369], ["O", 0.46, 0.2474, 0.2209], ["Ti", 0.0997, 0.044, 0.5552], ["O", 0.1131, 0.6263, 0.1424], ["Ti", 0.8734, 0.753, 0.3889], ["O", 0.6609, 0.8824, 0.1743], ["Ti", 0.5725, 0.9208, 0.8165], ["O", 0.5092, 0.4179, 0.8143], ["O", 0.9582, 0.7892, 0.531], ["Ti", 0.1856, 0.6544, 0.2748], ["O", 0.106, 0.3928, 0.0547], ["Ti", 0.7343, 0.0048, 0.2505], ["O", 0.4135, 0.0999, 0.4159], ["O", 0.962, 0.9665, 0.9281], ["Ti", 0.6649, 0.6646, 0.7346], ["Ti", 0.4916, 0.1047, 0.2748], ["O", 0.4243, 0.9821, 0.2074], ["Ti", 0.4275, 0.1089, 0.9001], ["O", 0.1689, 0.9009, 0.5923], ["O", 0.2272, 0.1489, 0.555], ["O", 0.2847, 0.1658, 0.8852], ["O", 0.3065, 0.7489, 0.7229], ["O", 0.1458, 0.3405, 0.7889], ["Ti", 0.5168, 0.9906, 0.5114], ["O", 0.6628, 0.5857, 0.8792], ["O", 0.1755, 0.995, 0.7884], ["Ti", 0.0976, 0.5275, 0.5226], ["O", 0.2868, 0.3987, 0.2229], ["O", 0.6647, 0.5649, 0.1184], ["Ti", 0.8502, 0.3531, 0.014], ["O", 0.7145, 0.9489, 0.8942], ["O", 0.3088, 0.5343, 0.7147], ["O", 0.4649, 0.4818, 0.0578], ["O", 0.7864, 0.7714, 0.7293], ["O", 0.5097, 0.9834, 0.9818], ["Ti", 0.9318, 0.8229, 0.6804], ["Ti", 0.5826, 0.4681, 0.9429], ["O", 0.1317, 0.5871, 0.9011], ["O", 0.3118, 0.3787, 0.9395], ["Ti", 0.5142, 0.893, 0.1158], ["Ti", 0.8265, 0.9018, 0.9886], ["O", 0.3701, 0.3431, 0.4481], ["Al", 0.9705, 0.0334, 0.3353], ["Al", 0.1797, 0.2672, 0.6508], ["Ti", 0.8979, 0.2213, 0.5804], ["O", 0.8618, 0.9097, 0.3316], ["O", 0.0552, 0.1639, 0.9373], ["O", 0.9096, 0.5139, 0.057], ["O", 0.6856, 0.4964, 0.4486], ["Al", 0.3673, 0.6417, 0.613], ["O", 0.9016, 0.3644, 0.6551], ["O", 0.9744, 0.1196, 0.4715], ["Ti", 0.0384, 0.0551, 0.8104], ["Al", 0.1508, 0.3324, 0.1919], ["O", 0.5139, 0.4575, 0.2809], ["O", 0.5583, 0.7762, 0.8156], ["O", 0.585, 0.1433, 0.8302], ["O", 0.8396, 0.9979, 0.1104], ["Al", 0.3818, 0.2106, 0.5288], ["Ti", 0.293, 0.9043, 0.7075], ["O", 0.7508, 0.5488, 0.6631], ["Ti", 0.6504, 0.1773, 0.9958], ["Ti", 0.815, 0.4692, 0.5474], ["O", 0.9654, 0.9799, 0.68], ["O", 0.0509, 0.7652, 0.7658], ["O", 0.0453, 0.7181, 0.353], ["O", 0.926, 0.2588, 0.1212], ["O", 0.5203, 0.1609, 0.5821], ["O", 0.8397, 0.75, 0.0215], ["O", 0.7773, 0.3918, 0.2401], ["O", 0.9231, 0.3832, 0.8829], ["Ti", 0.9589, 0.1086, 0.0685], ["Ti", 0.3847, 0.3299, 0.1101], ["O", 0.3855, 0.9424, 0.5836], ["O", 0.5817, 0.658, 0.299], ["O", 0.842, 0.1288, 0.2961], ["O", 0.4095, 0.9794, 0.7986], ["O", 0.1913, 0.6633, 0.5627], ["Ti", 0.3533, 0.3993, 0.7828], ["O", 0.0401, 0.3197, 0.2981], ["Ti", 0.8839, 0.2868, 0.2987], ["Al", 0.0071, 0.4097, 0.7566], ["O", 0.3383, 0.2874, 0.6716], ["Ti", 0.1389, 0.8081, 0.4551], ["O", 0.2386, 0.2325, 0.1049], ["Ti", 0.1544, 0.6461, 0.7587], ["O", 0.6407, 0.1142, 0.1472], ["O", 0.4786, 0.2223, 0.0029], ["O", 0.4732, 0.747, 0.0844], ["O", 0.8288, 0.6482, 0.2688], ["Ti", 0.3637, 0.473, 0.3679], ["O", 0.1261, 0.3806, 0.5591], ["O", 0.4127, 0.5918, 0.4709], ["Ti", 0.8124, 0.6266, 0.1156], ["O", 0.7374, 0.7276, 0.4686], ["O", 0.6807, 0.3479, 0.9972], ["O", 0.8064, 0.1819, 0.9682], ["O", 0.0389, 0.0673, 0.1925], ["Ti", 0.4888, 0.6125, 0.1668], ["O", 0.6214, 0.039, 0.3643], ["O", 0.0909, 0.9628, 0.409], ["Al", 0.0683, 0.5379, 0.033], ["O", 0.0446, 0.1754, 0.6773], ["O", 0.5313, 0.8421, 0.4504], ["Ti", 0.6667, 0.5007, 0.2948], ["O", 0.5343, 0.6654, 0.626], ["O", 0.7726, 0.1624, 0.6492], ["O", 0.0491, 0.5433, 0.6927], ["Ti", 0.1826, 0.2753, 0.9525], ["O", 0.1915, 0.5279, 0.3805], ["O", 0.2511, 0.7846, 0.3511], ["Ti", 0.5747, 0.6966, 0.4577], ["O", 0.8393, 0.3138, 0.4575], ["O", 0.6107, 0.9761, 0.6582]]}, "run_times": ["r²SCAN and HSE06 on the channel in our DFT code, 2 runs (3 to 12 atoms): 10 to 58 s each on 16 vCPUs (AMD EPYC).", "melt and quench of the film with PET-MAD, 16 runs (128 atoms): 1,087 to 7,118 s each on 4 vCPUs (AMD EPYC, Intel Xeon).", "relaxation of the sheet on the film with PET-MAD and D3, 16 runs (164 atoms): 238 to 1,160 s each on 4 vCPUs (AMD EPYC, Intel Xeon).", "r²SCAN+rVV10 relaxation of the stack in our DFT code, 16 runs (164 atoms): 81 to 197 s each on 16 vCPUs (AMD EPYC, Intel Xeon).", "melt, quench and vibrations of the glass with PET-MAD, on its energy's gradient, 6 runs (116 atoms): 3,878 to 4,154 s each on 4 vCPUs (AMD EPYC).", "r²SCAN relaxation of the glass in our DFT code, 6 runs (116 atoms): 166 to 371 s each on 16 vCPUs (AMD EPYC).", "levels of the glass in our DFT code, once with HSE06 and twice with dielectric-dependent PBE0, 6 runs (116 atoms): 384 to 989 s each on 16 vCPUs (AMD EPYC, Intel Xeon)."]}